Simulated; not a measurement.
{"material": "A free film of antipolar orthorhombic (Pbca) HfO2 with (100) faces, 6 layers of cations thick, at its crystal's own lattice, with 2 × (O replaced by NH) on each face of the cell", "series": ["A free film of antipolar orthorhombic (Pbca) HfO2 with (100) faces, 6 layers of cations thick, at its crystal's own lattice, with both faces ended alike. What changes is the ending.", "A free film of HfO2 with faces that come from the fluorite cube's {100}, 6 layers of cations thick, at its crystal's own lattice, with 2 × (O replaced by NH) on each face of the cell. What changes is the phase and its face.", "A free film of antipolar orthorhombic (Pbca) HfO2 with (100) faces, 6 layers of cations thick, at its crystal's own lattice, with n × (O replaced by NH) on each face of the cell. What changes is the number n.", "A free film of a compound in the phase antipolar orthorhombic (Pbca) with (100) faces, 6 layers of cations thick, at its crystal's own lattice, with 2 × (O replaced by NH) on each face of the cell. What changes is the compound."], "method": "Plane-wave PAW DFT in VASP 6.6.1, with static nuclei and a 600 eV cutoff, on a neutral periodic film of Hf12O20N4H4 with 14 Å of vacuum and a dipole correction. It was cut from the crystal's r²SCAN+rVV10 structure (indexed on a cell of 9.976, 5.215 and 5.042 Å at 90.0°, 90.0° and 90.0°), with a face of 5.042 × 5.215 Å at 90.0°. Energies are on a 2×2 k-mesh that is shifted off Γ. Levels are on a 2×2 one with Γ, which can miss a band's edge, and so are HSE06's energies, as differences from r²SCAN+rVV10's. One-shot HSE06 is HSE06's energy and levels on r²SCAN+rVV10's orbitals, without self-consistency. There is no vibrational energy, substrate or electrode. The learned potential PET-MAD, with an electrostatic term of ours, relaxed 793 arrangements of a face on 2 cuts of the crystal, with the inside held, and then 64 whole films. With its steps, r²SCAN+rVV10 relaxed 5 structures, and this is the lowest that keeps the phase. The others ended +0.09, +0.14, +0.27 and +0.28 eV from it. No larger cell was searched, and no other phase unless the film fell into it. Every atom was free, with no symmetry. The other functionals' values are single points on that structure and on its crystal's. By our own marks, a film keeps its phase if at most a twentieth of its middle layers' bonds break, as few are new, and as vectors they lie within 0.35 Å of the crystal's on average. A bond that moves by over 1.2 Å counts as broken.", "known_errors": ["We have no measured energy for this sort of ending.", "The crystals' ionisation energies in HSE06, one-shot or self-consistent, against 9 from photoemission on oxides and GaN: 7% off on average (our mark is 10%), and 3 are too large in size; the changes between them are 71% off (mark 50%), and 24 of 27 go the right way. This missed our marks.", "A search with twice the effort, from another seed, found a lower form, by over 0.02 J/m², in 3 of 34 films with an ending or moved ions that keep their phase. The largest gain was 0.09 J/m², or 8% of their mean surface energy.", "The records give the forms so found, but a film with no such start may have missed as much.", "With hydrogen on the faces, the levels depend on which of several nearly tied arrangements is lowest. In 33 of our first 94 watered films with several forms, those within 0.1 eV of each other differed by over 0.5 eV in the vacuum's step, and by up to 1.9 eV, or 30% of an ionisation energy.", "In PBEsol, Quantum ESPRESSO's energies for each area differ from VASP's by 1.1% on average, in 82 of our bare films.", "On average over the 348 of our bare HfO2 films that had both, one-shot HSE06 differs from self-consistent HSE06 by 0.3% in the energy for each area, +0.05 eV (+0.6%) in the ionisation energy and +0.13 eV (+2.5%) in the gap.", "Another code, our DFT code, with its own PAW files, puts the polar, antipolar and tetragonal crystals' r²SCAN+rVV10 energies over the monoclinic's within 2.1 meV per cation of VASP's, and within 3.5%."], "doubts": ["Some of these results are doubtful; see the notes after them."], "thickness_at_the_crystal's_density_nm": 1.5, "r²SCAN+rVV10_phase": "Of the 40 bonds that its middle has as cut, it has broken 0, and it has made 0 new. As vectors they lie 0.03 Å from the crystal's. The coordination there is 6.9. So it keeps its phase.", "energies": {"about": "The film's energy over that of its crystal and the gases, for the area of its two faces, so it's their mean. The cell takes up 4 NH3 and gives off 4 H2O, as free molecules at 0 K.", "surface_energy_J_per_m2": {"r²SCAN+rVV10": 3.457, "r²SCAN": 3.236, "PBEsol": 2.881, "LDA": 3.062, "one-shot HSE06": 2.941, "HSE06": 2.931, "spread_as_percent_of_the_main_value": 17}, "the_compound's_usual_phase": "monoclinic (P2₁/c)", "the_film's_energy_over_that_phase's_crystal_and_the_gases_meV_per_cation": {"r²SCAN+rVV10": 969.7, "r²SCAN": 929.2, "PBEsol": 830.3, "LDA": 866.5, "one-shot HSE06": 861.4, "HSE06": 859.6}, "its_own_crystal's_part_of_that_meV_per_cation": {"r²SCAN+rVV10": 24.0, "r²SCAN": 44.1, "PBEsol": 42.3, "LDA": 28.9, "one-shot HSE06": 56.9, "HSE06": 57.8}, "coverage": "7.61 × (O replaced by NH) per nm²", "energy_of_the_change_from_the_bare_film_eV": {"for": "each (O replaced by NH)", "r²SCAN+rVV10": 0.892, "r²SCAN": 0.922, "PBEsol": 0.765, "LDA": 0.734, "one-shot HSE06": 0.807, "HSE06": 0.804, "methods_agree_on_the_sign": "yes"}}, "r²SCAN+rVV10_stress": {"about": "The film's stress beyond its crystal's, as the mean of its two faces. It's positive where a face would shrink, and x is along the cell's first axis.", "surface_stress_N_per_m": {"xx": -6.12, "yy": -1.23, "xy": 0.0}}, "levels_eV": {"the_top's_vacuum_over_the_bottom's": {"r²SCAN+rVV10": 0.0, "r²SCAN": 0.0, "PBEsol": 0.0, "LDA": 0.0, "HSE06": 0.0}, "about_the_edges": "Against the vacuum beside each face. The film's own edges are its last filled and first empty levels, wherever in the film they lie. The crystal's edges are those of the bulk, placed by the mean potential at the middle layers' cations, so they leave out surface states and confinement.", "the_film's_own_edges": {"r²SCAN+rVV10": {"top": {"ionisation_energy": 5.59, "electron_affinity": 1.9}, "bottom": {"ionisation_energy": 5.6, "electron_affinity": 1.9}, "gap": 3.69}, "one-shot HSE06": {"top": {"ionisation_energy": 6.22, "electron_affinity": 1.55}, "bottom": {"ionisation_energy": 6.22, "electron_affinity": 1.55}, "gap": 4.67}, "HSE06": {"top": {"ionisation_energy": 6.18, "electron_affinity": 1.58}, "bottom": {"ionisation_energy": 6.18, "electron_affinity": 1.58}, "gap": 4.6}}, "the_crystal's_edges": {"r²SCAN+rVV10": {"top": {"ionisation_energy": 6.34, "electron_affinity": 1.41}, "bottom": {"ionisation_energy": 6.34, "electron_affinity": 1.42}, "gap": 4.92}, "one-shot HSE06": {"top": {"ionisation_energy": 7.1, "electron_affinity": 0.92}, "bottom": {"ionisation_energy": 7.1, "electron_affinity": 0.92}, "gap": 6.18}, "HSE06": {"top": {"ionisation_energy": 7.02, "electron_affinity": 0.93}, "bottom": {"ionisation_energy": 7.02, "electron_affinity": 0.94}, "gap": 6.09}}, "change_in_the_crystal's_ionisation_energy_from_the_bare_film_as_the_faces'_mean": {"r²SCAN+rVV10": -1.64, "one-shot HSE06": -1.64, "HSE06": -1.71, "methods_agree_on_the_sign": "yes"}}, "r²SCAN+rVV10_structure": {"about": "Coordinations are Hoppe's effective ones, with their weighted bond lengths. An anion's charge is Bader's, with its hydrogens'. A face's anions are those down to 1.2 Å under its outer layer of cations.", "space_group_within_0.05_A": "P2_1", "its_cut_leaves_two_like_faces": true, "the_crystal": {"coordination": 6.9, "bond_A": 2.132, "bader_charge_e": 2.66, "anions": ["8 O on 3 cations at 2.10 Å, -1.32 e", "8 O on 4 cations at 2.17 Å, -1.34 e"]}, "layers_of_cations_from_the_top": {"coordination": [5.7, 6.7, 6.9, 6.9, 6.7, 5.7], "bond_A": [2.094, 2.137, 2.134, 2.134, 2.137, 2.094], "bader_charge_e": [2.5, 2.61, 2.66, 2.66, 2.61, 2.5]}, "spacings_between_them_A": [2.169, 2.68, 2.296, 2.68, 2.169], "their_changes_from_the_crystal's_percent": [-5.7, -0.3, -0.2, -0.3, -5.7], "each_face's_anions_and_any_foreign_ones_inside": {"top": ["1 NH2 on 2 cations at 2.26 Å, -0.61 e", "1 O on 2 cations at 1.99 Å, -1.28 e", "2 O on 4 cations at 2.20 Å, -1.37 e"], "bottom": ["1 NH2 on 2 cations at 2.26 Å, -0.61 e", "1 O on 2 cations at 1.99 Å, -1.28 e", "2 O on 4 cations at 2.20 Å, -1.37 e"], "inside": ["2 N on 4 cations at 2.09 Å, -1.64 e"]}, "cell_A": [[5.042, 0.0, 0.0], [0.0, 5.215, 0.0], [0.0, 0.0, 30.4]], "fractional_positions": {"H": "0.3927 0.2030 0.7697; 0.6818 0.3500 0.7654; 0.8191 0.8495 0.2345; 0.1085 0.7027 0.2303", "N": "0.5260 0.2782 0.7484; 0.5013 0.2446 0.6568; 0.9992 0.7445 0.3431; 0.9747 0.7778 0.2516", "O": "0.0303 0.2128 0.7351; 0.4965 0.7553 0.6769; 0.9962 0.7337 0.6738; 0.0005 0.2506 0.6522; 0.8659 0.8772 0.5960; 0.3695 0.6248 0.5956; 0.3658 0.1223 0.5680; 0.8662 0.3780 0.5678; 0.5020 0.7375 0.5078; 0.0024 0.7613 0.5078; 0.4982 0.2612 0.4922; 0.9985 0.2375 0.4921; 0.6343 0.8780 0.4322; 0.1348 0.6223 0.4319; 0.1311 0.1247 0.4043; 0.6346 0.3772 0.4040; 0.5001 0.7506 0.3477; 0.5043 0.2337 0.3261; 0.0040 0.2552 0.3230; 0.4704 0.7131 0.2648", "Hf": "0.2538 0.4403 0.6975; 0.7567 0.0498 0.6970; 0.2531 0.9616 0.6262; 0.7411 0.5324 0.6256; 0.7450 0.0343 0.5379; 0.2440 0.4633 0.5375; 0.2565 0.9633 0.4624; 0.7555 0.5343 0.4620; 0.7594 0.0324 0.3744; 0.2473 0.4616 0.3737; 0.7438 0.5497 0.3029; 0.2467 0.9402 0.3025"}}, "notes_on_the_results": {"doubts": ["The bare film that its change counts from is only metastable, 0.37 J/m² over one that has left the phase, in r²SCAN+rVV10."]}, "run_times": ["a crystal's r²SCAN+rVV10 relaxation in VASP, with steps from PET-MAD, 2 runs (12 to 24 atoms): 473 to 482 s each on 16 vCPUs (AMD EPYC).", "a search of the faces with the learned potential PET-MAD, 7 runs (36 to 40 atoms): 131 to 278 s each on 16 vCPUs (AMD EPYC, Intel Xeon).", "a film's r²SCAN+rVV10 relaxation in VASP, with steps from PET-MAD, 12 runs (36 to 40 atoms): 342 to 1,116 s each on 16 vCPUs (AMD EPYC, Intel Xeon).", "relaxations with the learned potential PET-MAD, 9 runs (36 to 40 atoms): 21 to 121 s each on 8 vCPUs (AMD EPYC, Intel Xeon).", "a film's single points in VASP, in r²SCAN+rVV10, r²SCAN, PBEsol and the LDA, with Bader's charges by critic2, 2 runs (36 to 40 atoms): 494 to 549 s each on 16 vCPUs (AMD EPYC, Intel Xeon).", "a film's one-shot HSE06 single point in VASP, after one in r²SCAN+rVV10, 2 runs (36 to 40 atoms): 306 to 410 s each on 16 vCPUs (AMD EPYC).", "a film's HSE06 single point in VASP, after one in r²SCAN+rVV10, 2 runs (36 to 40 atoms): 1,150 to 2,526 s each on 32 vCPUs (Intel Xeon).", "a crystal's single points in VASP, in r²SCAN+rVV10, r²SCAN, PBEsol and the LDA, with Bader's charges by critic2 (24 atoms): 301 s on 8 vCPUs (AMD EPYC).", "a crystal's one-shot HSE06 single point in VASP, after one in r²SCAN+rVV10, 2 runs (24 atoms): 127 to 238 s each on 16 vCPUs (AMD EPYC, Intel Xeon).", "a crystal's HSE06 single point in VASP, after one in r²SCAN+rVV10, 3 runs (12 to 24 atoms): 583 to 3,796 s each on 32 vCPUs (AMD EPYC).", "a crystal's single points in VASP, in r²SCAN+rVV10, r²SCAN, PBEsol and the LDA, with Bader's charges by critic2, 2 runs (12 to 24 atoms): 176 to 325 s each on 16 vCPUs (AMD EPYC).", "a crystal's one-shot HSE06 single point in VASP, after one in r²SCAN+rVV10 (12 atoms): 135 s on 8 vCPUs (AMD EPYC).", "a molecule's r²SCAN+rVV10 relaxation in VASP, and its single points in the other functionals, 2 runs (3 to 4 atoms): 344 to 457 s each on 16 vCPUs (AMD EPYC, Intel Xeon)."]}